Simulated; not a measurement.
{"material": "CuS₂ on Si(001)", "family": "metallic compounds on silicon and germanium", "design": {"semiconductor": "Si", "face": "(001)", "contact": "CuS2"}, "name": "CuS₂ on Si(001)", "semiconductor": "Si", "semiconductor_face": "(001)", "contact": "CuS2", "contact_structure": "relaxed from COD 9000742", "contact_space_group": "Pa-3", "spin": "none, so any magnetic order is left out", "terminating_element": null, "segregated_element": null, "method": "Periodic cells of alternating semiconductor and contact, each with two interfaces and its own orientation of the contact, which takes the strain. The learned potential PET-MAD chose each cell's endings and arrangement. Our DFT code then relaxed all but the semiconductor's middle in r²SCAN (PAW, 480 eV). A barrier joins r²SCAN's Fermi level to the bulk's HSE06 band edges through the electrostatic potential in that middle, with spin–orbit coupling in the valence edge. It and the interface energy are means of the cell's two interfaces. The interface energy is against the bulk semiconductor and the strained contact, whose strain energy is the learned potential's, at the chemical potentials given, which are in the middle of any range that is left free, and against the pure element for any added atoms. That with no reservoir has each cell at the potentials that favour it least, of those that the two crystals allow. A relaxation has settled once its forces are under 0.12 eV/Å and the next step promises under 0.03 eV, or once they are under 0.35 eV/Å and two steps have gained under 0.03 eV.", "check_against_measurements": {"summary": "This method failed its comparison with measurements on such contacts. Against published barriers of 12 compound contacts on Si and Ge, half of them sputtered nitrides and most with one reading, it was 0.30 eV off (root mean square). The difference between two contacts was 0.36 eV off, which is worse than the 0.26 eV of predicting none, and had the right sign in only 7 of 18 pairs that differ by 0.2 eV or more. Three of the nitrides, including the worst miss, had an amorphous layer at the interface, which the calculation lacks, but it fails without them too. SiGe and interface energies are unchecked. So these values are this method's, and aren't known to be a real contact's.", "properties": {}}, "notes": ["every interface is clean and at 0 K; the search lets the outer 3 to 4 Å of each crystal mix, which for a reactive metal can take up most or all of the contact, as that may be only 11 Å thick", "the search is short and can miss the lowest arrangement, and the barriers have no image lowering or band bending", "the k-mesh is shifted to leave out the zone's centre, so states at a band's very edge aren't sampled; a negative barrier means that the Fermi level lies in the band, and its size is rough", "VASP supplied the band edges' small steps from the k-mesh to the true extrema, and the spin–orbit shift"], "caution": "Some of these results are doubtful; see the notes after them.", "electron_barrier_eV": 0.16, "hole_barrier_eV": 0.96, "hse06_band_gap_eV": 1.12, "interface_energy_J_per_m2": -0.22, "interface_energy_with_no_reservoir_J_per_m2": -0.12, "values_are": "means over the cells", "cells_without_a_result": 0, "barrier_standard_error_eV": 0.19, "barrier_standard_error_is": "from these cells' scatter", "chemical_potentials_against_the_elements_eV": {"Si": 0.0, "Cu": -0.28, "S": -0.14}, "cells": [{"contact_face": "(110)", "contact_strains_percent": [-0.3, -6.0], "area_angstrom2": 88.8, "formula": "Cu26S49Si107", "electron_barrier_eV": 0.35, "hole_barrier_eV": 0.77, "interface_energy_J_per_m2": -0.33, "k_mesh": [6, 2, 1], "largest_force_eV_per_angstrom": 0.071, "relaxation_settled": true, "thickest_mixed_layer_angstrom": 3.8, "contact_atoms": 75, "contact_atoms_over_3.6_angstrom_from_the_semiconductors": 48, "structure_from_the_learned_potential": {"lattice_angstrom": [[3.846, 3.846, 0.0], [-11.539, 11.539, 0.0], [1.688, -4.979, 39.424]], "species": ["S", "S", "Cu", "Cu", "Cu", "Cu", "S", "S", "S", "S", "Cu", "Cu", "Cu", "S", "S", "S", "Cu", "S", "Cu", "S", "S", "Si", "S", "Si", "Si", "Si", "S", "Si", "Si", "Si", "Si", "Si", "Si", "Si", "Si", "Si", "Si", "Si", "Si", "Si", "Si", "Si", "Si", "Si", "Si", "Si", "Si", "Si", "Si", "Si", "Si", "Si", "Si", "Si", "Si", "Si", "Si", "Si", "Si", "Si", "Si", "Si", "Si", "Si", "Si", "Si", "Si", "Si", "Si", "Si", "Si", "Si", "Si", "Si", "Si", "Si", "Si", "Si", "Si", "Si", "Si", "Si", "Si", "Si", "Si", "Si", "Si", "Si", "Si", "Si", "Si", "Si", "Si", "Si", "Si", "Si", "Si", "Si", "Si", "Si", "Si", "Si", "Si", "Si", "Si", "Si", "Si", "Si", "Si", "Si", "Si", "Si", "Si", "Si", "Si", "Si", "Si", "Si", "Si", "Si", "Si", "Si", "Si", "Si", "Si", "Si", "Si", "S", "Si", "Si", "S", "S", "S", "S", "S", "S", "S", "Cu", "Cu", "Cu", "S", "Si", "Cu", "Cu", "S", "S", "S", "S", "S", "S", "Cu", "Cu", "Cu", "Cu", "S", "S", "S", "S", "S", "S", "S", "S", "Cu", "Cu", "Cu", "Cu", "S", "S", "S", "S", "S", "S", "S", "S", "Cu", "Cu", "Cu", "Cu", "S", "S", "S", "S"], "cartesian_positions_angstrom": [[-9.087, 11.066, -16.631], [-3.069, 5.239, -16.426], [1.256, 4.037, -16.279], [-7.514, 12.567, -16.156], [-4.613, 9.786, -16.036], [-1.518, 6.739, -15.851], [-0.464, 0.932, -15.914], [-6.321, 6.727, -15.681], [-6.581, 8.771, -15.462], [-0.235, 2.83, -15.127], [-10.524, 11.015, -14.9], [-1.937, 4.281, -14.786], [-4.384, 5.876, -14.559], [-6.798, 12.784, -13.992], [-0.573, 7.534, -13.738], [-4.071, 7.831, -13.389], [-5.884, 9.094, -13.368], [-10.076, 12.271, -12.986], [1.308, 6.358, -13.022], [1.943, 4.238, -12.731], [-1.571, 4.46, -12.525], [-7.984, 12.273, -12.358], [-7.334, 10.237, -12.11], [-0.877, 7.706, -11.564], [-0.073, 0.322, -11.493], [-3.283, 7.677, -11.429], [-3.849, 11.235, -11.386], [0.156, 4.078, -11.419], [-7.73, 13.604, -10.408], [-3.899, 5.725, -10.282], [-7.637, 9.209, -10.231], [-0.029, 5.969, -10.143], [-3.787, 9.526, -10.076], [0.011, 2.142, -10.104], [-5.79, 13.432, -9.014], [-1.983, 5.712, -8.846], [-9.556, 13.51, -8.874], [-5.768, 9.516, -8.824], [-1.941, 2.062, -8.798], [-5.716, 5.788, -8.763], [-9.591, 11.521, -7.575], [-5.806, 11.529, -7.56], [1.952, 3.902, -7.508], [-1.936, 7.661, -7.485], [-5.766, 7.674, -7.393], [-1.917, 3.893, -7.388], [-7.737, 7.691, -6.13], [-7.702, 11.534, -6.152], [-3.87, 3.84, -6.102], [-3.828, 7.696, -6.091], [-11.507, 11.546, -6.153], [0.038, 3.853, -6.109], [-7.693, 9.616, -4.76], [-7.693, 13.462, -4.76], [-3.846, 5.77, -4.76], [-3.846, 9.616, -4.76], [0.0, 1.923, -4.76], [0.0, 5.77, -4.76], [-5.77, 5.77, -3.4], [-5.77, 9.616, -3.4], [-1.923, 1.923, -3.4], [-1.923, 5.77, -3.4], [-9.616, 9.616, -3.4], [-9.616, 13.462, -3.4], [-5.77, 7.693, -2.04], [-5.77, 11.539, -2.04], [-1.923, 3.846, -2.04], [-1.923, 7.693, -2.04], [-9.616, 11.539, -2.04], [1.923, 3.846, -2.04], [-3.846, 3.846, -0.68], [-3.846, 7.693, -0.68], [-11.539, 11.539, -0.68], [0.0, 3.846, -0.68], [-7.693, 7.693, -0.68], [-7.693, 11.539, -0.68], [-3.846, 5.77, 0.68], [-3.846, 9.616, 0.68], [0.0, 1.923, 0.68], [0.0, 5.77, 0.68], [-7.693, 9.616, 0.68], [-7.693, 13.462, 0.68], [-1.923, 1.923, 2.04], [-1.923, 5.77, 2.04], [-9.616, 9.616, 2.04], [-9.616, 13.462, 2.04], [-5.77, 5.77, 2.04], [-5.77, 9.616, 2.04], [-1.923, 3.846, 3.4], [-1.923, 7.693, 3.4], [-9.616, 11.539, 3.4], [1.923, 3.846, 3.4], [-5.77, 7.693, 3.4], [-5.77, 11.539, 3.4], [-11.539, 11.539, 4.76], [0.0, 3.846, 4.76], [-7.693, 7.693, 4.76], [-7.693, 11.539, 4.76], [-3.846, 3.846, 4.76], [-3.846, 7.693, 4.76], [0.008, 1.924, 6.095], [-0.029, 5.77, 6.104], [-7.686, 9.604, 6.147], [-7.686, 13.454, 6.113], [-3.841, 5.785, 6.136], [-3.864, 9.616, 6.14], [1.911, 5.747, 7.4], [1.926, 1.939, 7.453], [-5.777, 13.409, 7.494], [-5.777, 5.828, 7.487], [-1.92, 5.784, 7.52], [-5.77, 9.579, 7.554], [-9.649, 11.534, 8.761], [-1.901, 3.767, 8.78], [1.924, 3.879, 8.807], [-1.892, 7.781, 8.843], [-5.78, 11.497, 8.924], [-5.788, 7.67, 8.992], [0.003, 0.04, 10.151], [-7.795, 11.456, 10.164], [0.009, 3.811, 10.152], [-3.781, 3.89, 10.179], [-3.779, 7.754, 10.277], [-3.899, 11.478, 10.395], [-0.595, 5.767, 11.291], [-7.758, 13.456, 11.4], [-2.976, 5.77, 11.374], [-3.856, 9.551, 11.545], [0.173, 1.929, 11.586], [-8.077, 9.674, 11.713], [-9.474, 13.498, 12.749], [-6.11, 13.611, 12.768], [-1.291, 2.019, 13.105], [-0.546, 5.447, 13.423], [-5.5, 6.991, 13.654], [-2.671, 5.238, 13.487], [-6.903, 10.405, 13.308], [-5.03, 9.21, 13.566], [1.993, 3.909, 13.972], [-3.432, 7.189, 14.386], [-1.562, 7.89, 15.292], [-2.321, 9.839, 15.373], [-8.093, 10.539, 15.161], [-0.338, 2.015, 15.3], [-4.399, 9.682, 15.695], [1.285, 3.445, 15.987], [-2.018, 2.892, 16.545], [-7.601, 8.751, 16.413], [-3.374, 6.006, 17.324], [-9.068, 11.799, 16.697], [0.534, 5.114, 17.463], [-5.245, 11.158, 17.336], [-8.484, 13.981, 17.157], [-2.334, 8.006, 17.558], [0.54, 0.04, 16.002], [-5.358, 6.414, 17.42], [-1.108, 3.696, 18.196], [-6.852, 9.654, 18.069], [-0.527, 6.997, 18.684], [-6.458, 13.007, 18.374], [2.044, 2.802, 19.307], [-3.71, 8.626, 19.328], [-8.705, 10.616, 19.249], [-2.904, 4.743, 19.483], [-0.07, 1.986, 19.646], [-5.844, 7.797, 19.396], [1.755, 4.8, 19.501], [-4.058, 10.628, 19.36], [-7.199, 12.161, 20.077], [-1.409, 6.289, 20.365], [-10.495, 11.625, 20.634], [-4.726, 5.759, 20.703], [-0.393, 3.135, 21.715], [-6.237, 8.929, 21.427], [-8.266, 14.051, 21.342], [-2.534, 8.242, 21.498], [-5.259, 11.007, 21.436], [0.476, 5.231, 21.643], [-8.237, 9.272, 21.358], [-2.408, 3.434, 21.65], [-9.572, 12.453, 22.305], [-3.912, 6.64, 22.368]]}, "structure_relaxed_in_r2scan": {"lattice_angstrom": [[3.846, 3.846, 0.0], [-11.539, 11.539, 0.0], [1.701, -5.052, 39.459]], "species": ["S", "S", "Cu", "Cu", "Cu", "Cu", "S", "S", "S", "S", "Cu", "Cu", "Cu", "S", "S", "S", "Cu", "S", "Cu", "S", "S", "Si", "S", "Si", "Si", "Si", "S", "Si", "Si", "Si", "Si", "Si", "Si", "Si", "Si", "Si", "Si", "Si", "Si", "Si", "Si", "Si", "Si", "Si", "Si", "Si", "Si", "Si", "Si", "Si", "Si", "Si", "Si", "Si", "Si", "Si", "Si", "Si", "Si", "Si", "Si", "Si", "Si", "Si", "Si", "Si", "Si", "Si", "Si", "Si", "Si", "Si", "Si", "Si", "Si", "Si", "Si", "Si", "Si", "Si", "Si", "Si", "Si", "Si", "Si", "Si", "Si", "Si", "Si", "Si", "Si", "Si", "Si", "Si", "Si", "Si", "Si", "Si", "Si", "Si", "Si", "Si", "Si", "Si", "Si", "Si", "Si", "Si", "Si", "Si", "Si", "Si", "Si", "Si", "Si", "Si", "Si", "Si", "Si", "Si", "Si", "Si", "Si", "Si", "Si", "Si", "Si", "S", "Si", "Si", "S", "S", "S", "S", "S", "S", "S", "Cu", "Cu", "Cu", "S", "Si", "Cu", "Cu", "S", "S", "S", "S", "S", "S", "Cu", "Cu", "Cu", "Cu", "S", "S", "S", "S", "S", "S", "S", "S", "Cu", "Cu", "Cu", "Cu", "S", "S", "S", "S", "S", "S", "S", "S", "Cu", "Cu", "Cu", "Cu", "S", "S", "S", "S"], "cartesian_positions_angstrom": [[-9.056, 11.093, -16.627], [-3.065, 5.241, -16.421], [1.246, 4.055, -16.237], [-7.507, 12.645, -16.151], [-4.627, 9.806, -16.048], [-1.524, 6.788, -15.881], [-0.465, 0.915, -15.927], [-6.308, 6.742, -15.717], [-6.575, 8.78, -15.472], [-0.258, 2.818, -15.14], [-10.5, 10.996, -14.896], [-1.984, 4.239, -14.791], [-4.395, 5.891, -14.563], [-6.818, 12.768, -13.966], [-0.574, 7.535, -13.742], [-4.078, 7.828, -13.37], [-5.906, 9.085, -13.374], [-10.096, 12.282, -12.99], [1.326, 6.353, -13.018], [1.931, 4.238, -12.739], [-1.56, 4.482, -12.533], [-8.013, 12.254, -12.331], [-7.341, 10.228, -12.107], [-0.878, 7.683, -11.559], [-0.081, 0.307, -11.486], [-3.281, 7.657, -11.416], [-3.831, 11.22, -11.372], [0.16, 4.067, -11.417], [-7.737, 13.59, -10.389], [-3.894, 5.701, -10.272], [-7.644, 9.208, -10.228], [-0.026, 5.955, -10.132], [-3.795, 9.51, -10.062], [0.001, 2.132, -10.104], [-5.792, 13.432, -9.006], [-1.978, 5.702, -8.841], [-9.569, 13.511, -8.868], [-5.774, 9.514, -8.822], [-1.941, 2.062, -8.786], [-5.717, 5.779, -8.764], [-9.591, 11.519, -7.57], [-5.805, 11.524, -7.556], [1.949, 3.901, -7.505], [-1.937, 7.654, -7.49], [-5.765, 7.668, -7.395], [-1.912, 3.892, -7.378], [-7.735, 7.691, -6.131], [-7.698, 11.532, -6.149], [-3.872, 3.838, -6.103], [-3.827, 7.694, -6.093], [-11.509, 11.546, -6.153], [0.041, 3.854, -6.103], [-7.693, 9.616, -4.76], [-7.693, 13.462, -4.76], [-3.846, 5.77, -4.76], [-3.846, 9.616, -4.76], [0.0, 1.923, -4.76], [0.0, 5.77, -4.76], [-5.77, 5.77, -3.4], [-5.77, 9.616, -3.4], [-1.923, 1.923, -3.4], [-1.923, 5.77, -3.4], [-9.616, 9.616, -3.4], [-9.616, 13.462, -3.4], [-5.77, 7.693, -2.04], [-5.77, 11.539, -2.04], [-1.923, 3.846, -2.04], [-1.923, 7.693, -2.04], [-9.616, 11.539, -2.04], [1.923, 3.846, -2.04], [-3.846, 3.846, -0.68], [-3.846, 7.693, -0.68], [-11.539, 11.539, -0.68], [0.0, 3.846, -0.68], [-7.693, 7.693, -0.68], [-7.693, 11.539, -0.68], [-3.846, 5.77, 0.68], [-3.846, 9.616, 0.68], [0.0, 1.923, 0.68], [0.0, 5.77, 0.68], [-7.693, 9.616, 0.68], [-7.693, 13.462, 0.68], [-1.923, 1.923, 2.04], [-1.923, 5.77, 2.04], [-9.616, 9.616, 2.04], [-9.616, 13.462, 2.04], [-5.77, 5.77, 2.04], [-5.77, 9.616, 2.04], [-1.923, 3.846, 3.4], [-1.923, 7.693, 3.4], [-9.616, 11.539, 3.4], [1.923, 3.846, 3.4], [-5.77, 7.693, 3.4], [-5.77, 11.539, 3.4], [-11.539, 11.539, 4.76], [0.0, 3.846, 4.76], [-7.693, 7.693, 4.76], [-7.693, 11.539, 4.76], [-3.846, 3.846, 4.76], [-3.846, 7.693, 4.76], [0.013, 1.925, 6.094], [-0.028, 5.769, 6.105], [-7.685, 9.604, 6.143], [-7.686, 13.454, 6.112], [-3.839, 5.782, 6.137], [-3.862, 9.616, 6.139], [1.917, 5.753, 7.397], [1.929, 1.941, 7.455], [-5.776, 13.414, 7.49], [-5.776, 5.82, 7.485], [-1.918, 5.777, 7.518], [-5.772, 9.582, 7.545], [-9.642, 11.535, 8.758], [-1.897, 3.769, 8.782], [1.934, 3.883, 8.797], [-1.89, 7.766, 8.838], [-5.781, 11.499, 8.91], [-5.791, 7.672, 8.978], [0.011, 0.034, 10.145], [-7.788, 11.45, 10.161], [0.023, 3.811, 10.143], [-3.781, 3.895, 10.18], [-3.786, 7.754, 10.26], [-3.897, 11.466, 10.375], [-0.584, 5.764, 11.277], [-7.766, 13.451, 11.394], [-2.967, 5.776, 11.366], [-3.826, 9.546, 11.522], [0.181, 1.927, 11.574], [-8.078, 9.659, 11.695], [-9.48, 13.518, 12.748], [-6.111, 13.622, 12.753], [-1.277, 2.045, 13.093], [-0.526, 5.443, 13.411], [-5.488, 6.994, 13.6], [-2.652, 5.252, 13.486], [-6.903, 10.378, 13.292], [-5.013, 9.194, 13.536], [2.013, 3.96, 13.997], [-3.431, 7.213, 14.394], [-1.535, 7.922, 15.257], [-2.324, 9.862, 15.335], [-8.082, 10.569, 15.141], [-0.356, 1.978, 15.318], [-4.404, 9.73, 15.658], [1.259, 3.456, 15.983], [-2.022, 2.877, 16.584], [-7.645, 8.779, 16.448], [-3.391, 6.045, 17.264], [-9.058, 11.83, 16.672], [0.528, 5.113, 17.476], [-5.232, 11.148, 17.378], [-8.481, 14.02, 17.162], [-2.35, 8.059, 17.508], [0.559, 0.023, 15.964], [-5.372, 6.449, 17.381], [-1.138, 3.716, 18.227], [-6.875, 9.684, 18.102], [-0.549, 7.029, 18.664], [-6.515, 13.062, 18.395], [2.018, 2.791, 19.322], [-3.701, 8.636, 19.308], [-8.7, 10.575, 19.35], [-2.939, 4.787, 19.453], [-0.068, 1.961, 19.698], [-5.822, 7.783, 19.397], [1.737, 4.797, 19.526], [-4.06, 10.634, 19.382], [-7.225, 12.2, 20.086], [-1.428, 6.301, 20.336], [-10.487, 11.587, 20.673], [-4.723, 5.763, 20.721], [-0.39, 3.128, 21.765], [-6.22, 8.913, 21.465], [-8.232, 13.988, 21.38], [-2.496, 8.202, 21.516], [-5.227, 10.965, 21.466], [0.463, 5.209, 21.593], [-8.239, 9.232, 21.371], [-2.422, 3.394, 21.667], [-9.57, 12.408, 22.347], [-3.877, 6.626, 22.383]]}}, {"contact_face": "(100)", "contact_strains_percent": [5.1, 5.1], "area_angstrom2": 74.0, "formula": "Cu20S51Si84", "electron_barrier_eV": -0.03, "hole_barrier_eV": 1.15, "interface_energy_J_per_m2": -0.11, "rough_electron_barriers_at_the_semiconductors_upper_and_lower_faces_from_the_field_in_its_middle_eV": [-0.16, 0.09], "k_mesh": [4, 4, 1], "largest_force_eV_per_angstrom": 0.087, "relaxation_settled": true, "thickest_mixed_layer_angstrom": 1.9, "contact_atoms": 71, "contact_atoms_over_3.6_angstrom_from_the_semiconductors": 46, "structure_from_the_learned_potential": {"lattice_angstrom": [[3.846, 7.693, 0.0], [-7.693, 3.846, 0.0], [-4.765, -1.518, 40.284]], "species": ["S", "Cu", "S", "Cu", "Cu", "Cu", "S", "S", "S", "S", "S", "S", "S", "S", "Si", "Si", "S", "S", "Si", "Si", "S", "Si", "Si", "Si", "Si", "Si", "Si", "Si", "Si", "Si", "Si", "Si", "Si", "Si", "Si", "Si", "Si", "Si", "Si", "Si", "Si", "Si", "Si", "Si", "Si", "Si", "Si", "Si", "Si", "Si", "Si", "Si", "Si", "Si", "Si", "Si", "Si", "Si", "Si", "Si", "Si", "Si", "Si", "Si", "Si", "Si", "Si", "Si", "Si", "Si", "Si", "Si", "Si", "Si", "Si", "Si", "Si", "Si", "Si", "Si", "Si", "Si", "Si", "Si", "Si", "Si", "Si", "Si", "Si", "Si", "Si", "Si", "Si", "Si", "Si", "Si", "S", "Si", "Si", "Si", "S", "Si", "S", "S", "Si", "S", "S", "S", "S", "S", "S", "Cu", "S", "Cu", "Cu", "Cu", "S", "S", "S", "S", "S", "S", "S", "Cu", "Cu", "Cu", "Cu", "S", "S", "S", "S", "S", "S", "S", "S", "Cu", "Cu", "Cu", "Cu", "S", "S", "S", "S", "S", "S", "S", "S", "Cu", "Cu", "Cu", "Cu", "S", "S", "S", "S"], "cartesian_positions_angstrom": [[-2.895, 10.053, -15.591], [0.107, 5.175, -15.416], [-0.435, 7.38, -15.505], [-2.728, 7.642, -15.224], [-4.653, 3.203, -14.902], [-1.213, 1.34, -14.876], [-4.72, 6.764, -14.699], [-0.844, 3.519, -14.335], [3.304, 6.83, -14.257], [0.408, 8.869, -14.227], [-2.656, 4.269, -13.681], [-5.49, 7.518, -12.955], [-5.464, 4.022, -12.814], [-2.312, 8.168, -12.868], [-3.514, 10.894, -12.233], [-0.265, 8.259, -12.208], [0.512, 6.337, -12.088], [-0.841, 1.07, -11.821], [-3.592, 3.882, -11.663], [-3.887, 7.576, -11.532], [-0.356, 3.816, -11.056], [-3.782, 1.96, -10.33], [-3.842, 9.538, -10.309], [-3.731, 5.7, -10.222], [0.056, 5.655, -10.084], [-0.104, 1.99, -10.02], [-1.894, 9.635, -8.967], [-5.716, 5.72, -8.908], [2.003, 5.79, -8.832], [-1.895, 5.848, -8.797], [-2.004, 1.892, -8.736], [-5.764, 3.826, -7.525], [-5.739, 7.667, -7.521], [-1.915, 7.771, -7.49], [-1.936, 3.88, -7.462], [1.902, 7.664, -7.422], [-0.02, 7.691, -6.099], [-3.861, 3.853, -6.121], [-3.839, 7.698, -6.127], [-7.678, 3.844, -6.125], [0.018, 3.841, -6.136], [0.0, 9.616, -4.76], [-3.846, 5.77, -4.76], [-3.846, 9.616, -4.76], [0.0, 1.923, -4.76], [0.0, 5.77, -4.76], [1.923, 5.77, -3.4], [-1.923, 1.923, -3.4], [-1.923, 5.77, -3.4], [-1.923, 9.616, -3.4], [-5.77, 5.77, -3.4], [1.923, 7.693, -2.04], [-1.923, 3.846, -2.04], [-1.923, 7.693, -2.04], [-5.77, 3.846, -2.04], [-5.77, 7.693, -2.04], [-3.846, 7.693, -0.68], [-7.693, 3.846, -0.68], [0.0, 3.846, -0.68], [0.0, 7.693, -0.68], [-3.846, 3.846, -0.68], [-3.846, 9.616, 0.68], [0.0, 1.923, 0.68], [0.0, 5.77, 0.68], [0.0, 9.616, 0.68], [-3.846, 5.77, 0.68], [-1.923, 5.77, 2.04], [-1.923, 9.616, 2.04], [-5.77, 5.77, 2.04], [1.923, 5.77, 2.04], [-1.923, 1.923, 2.04], [-1.923, 7.693, 3.4], [-5.77, 3.846, 3.4], [-5.77, 7.693, 3.4], [1.923, 7.693, 3.4], [-1.923, 3.846, 3.4], [0.0, 3.846, 4.76], [0.0, 7.693, 4.76], [-3.846, 3.846, 4.76], [-3.846, 7.693, 4.76], [-3.846, 11.539, 4.76], [0.032, 5.76, 6.084], [-0.024, 9.611, 6.126], [-3.892, 5.803, 6.146], [-3.893, 9.615, 6.138], [0.085, 1.907, 6.106], [-1.898, 5.816, 7.364], [-1.854, 1.866, 7.368], [-1.984, 9.625, 7.496], [1.88, 5.788, 7.554], [-5.774, 5.767, 7.639], [-2.016, 3.823, 8.591], [-1.751, 7.672, 8.807], [1.877, 7.76, 8.868], [-5.731, 3.782, 8.952], [1.678, 3.904, 8.992], [-0.326, 4.422, 9.938], [-3.727, 3.075, 10.028], [3.794, 7.625, 10.134], [0.022, 8.377, 10.19], [-3.031, 6.726, 10.256], [-4.639, 7.923, 10.905], [-4.138, 9.877, 11.576], [0.285, 1.51, 11.6], [-0.858, 3.286, 11.79], [-2.933, 3.691, 11.955], [-0.408, 7.654, 12.286], [-5.056, 6.876, 12.742], [1.452, 7.892, 13.353], [-0.063, 4.153, 13.604], [-5.501, 3.113, 13.628], [-1.938, 8.566, 13.961], [-4.111, 7.968, 14.242], [-3.492, 3.728, 14.569], [-0.086, 2.049, 14.674], [2.602, 6.165, 14.486], [-1.62, 5.109, 14.626], [-2.365, 1.675, 14.849], [-7.08, 3.705, 14.822], [-4.331, 4.596, 16.502], [1.287, 6.176, 16.379], [0.738, 2.908, 16.581], [-1.476, 8.672, 16.275], [-4.604, 6.941, 17.136], [0.804, 8.441, 16.849], [-2.521, 10.919, 16.993], [-0.791, 4.989, 16.989], [-4.914, 9.319, 17.592], [-2.832, 3.836, 17.648], [-2.223, 7.167, 17.461], [0.013, 1.362, 17.686], [-4.917, 6.052, 19.328], [0.7, 8.149, 19.117], [0.05, 4.743, 19.27], [-2.046, 10.259, 19.13], [-3.592, 4.021, 19.833], [2.049, 6.001, 19.784], [0.319, 2.068, 19.804], [-1.798, 7.89, 19.781], [-4.191, 7.546, 20.485], [-2.311, 1.979, 20.206], [-1.421, 5.463, 20.48], [-3.58, 11.002, 20.233], [-4.438, 4.144, 21.995], [1.457, 6.55, 22.098], [0.715, 2.744, 21.936], [-1.509, 8.658, 22.081], [-4.578, 6.604, 22.564], [1.399, 8.898, 22.366], [-2.744, 10.697, 22.387], [-0.593, 5.52, 22.628], [-4.726, 9.604, 23.278], [-3.095, 3.258, 23.312], [-2.248, 7.093, 23.189], [-0.067, 1.202, 23.013]]}, "structure_relaxed_in_r2scan": {"lattice_angstrom": [[3.846, 7.693, 0.0], [-7.693, 3.846, 0.0], [-4.743, -1.478, 40.301]], "species": ["S", "Cu", "S", "Cu", "Cu", "Cu", "S", "S", "S", "S", "S", "S", "S", "S", "Si", "Si", "S", "S", "Si", "Si", "S", "Si", "Si", "Si", "Si", "Si", "Si", "Si", "Si", "Si", "Si", "Si", "Si", "Si", "Si", "Si", "Si", "Si", "Si", "Si", "Si", "Si", "Si", "Si", "Si", "Si", "Si", "Si", "Si", "Si", "Si", "Si", "Si", "Si", "Si", "Si", "Si", "Si", "Si", "Si", "Si", "Si", "Si", "Si", "Si", "Si", "Si", "Si", "Si", "Si", "Si", "Si", "Si", "Si", "Si", "Si", "Si", "Si", "Si", "Si", "Si", "Si", "Si", "Si", "Si", "Si", "Si", "Si", "Si", "Si", "Si", "Si", "Si", "Si", "Si", "Si", "S", "Si", "Si", "Si", "S", "Si", "S", "S", "Si", "S", "S", "S", "S", "S", "S", "Cu", "S", "Cu", "Cu", "Cu", "S", "S", "S", "S", "S", "S", "S", "Cu", "Cu", "Cu", "Cu", "S", "S", "S", "S", "S", "S", "S", "S", "Cu", "Cu", "Cu", "Cu", "S", "S", "S", "S", "S", "S", "S", "S", "Cu", "Cu", "Cu", "Cu", "S", "S", "S", "S"], "cartesian_positions_angstrom": [[-2.884, 10.052, -15.582], [0.153, 5.188, -15.368], [-0.443, 7.384, -15.495], [-2.766, 7.643, -15.238], [-4.668, 3.266, -14.922], [-1.194, 1.337, -14.864], [-4.736, 6.762, -14.675], [-0.814, 3.512, -14.335], [3.316, 6.862, -14.263], [0.406, 8.874, -14.22], [-2.647, 4.237, -13.68], [-5.504, 7.57, -12.952], [-5.46, 4.088, -12.8], [-2.324, 8.175, -12.868], [-3.48, 10.884, -12.238], [-0.287, 8.25, -12.202], [0.471, 6.319, -12.091], [-0.855, 1.033, -11.799], [-3.6, 3.878, -11.656], [-3.896, 7.586, -11.524], [-0.38, 3.796, -11.04], [-3.777, 1.95, -10.327], [-3.832, 9.54, -10.298], [-3.734, 5.697, -10.228], [0.05, 5.642, -10.083], [-0.093, 1.964, -10.02], [-1.889, 9.628, -8.957], [-5.704, 5.721, -8.906], [2.006, 5.797, -8.837], [-1.902, 5.843, -8.8], [-1.998, 1.886, -8.737], [-5.759, 3.824, -7.523], [-5.744, 7.671, -7.523], [-1.919, 7.761, -7.484], [-1.932, 3.873, -7.466], [1.897, 7.663, -7.418], [-0.024, 7.688, -6.096], [-3.857, 3.854, -6.121], [-3.844, 7.698, -6.127], [-7.677, 3.846, -6.127], [0.016, 3.841, -6.138], [0.0, 9.616, -4.76], [-3.846, 5.77, -4.76], [-3.846, 9.616, -4.76], [0.0, 1.923, -4.76], [0.0, 5.77, -4.76], [1.923, 5.77, -3.4], [-1.923, 1.923, -3.4], [-1.923, 5.77, -3.4], [-1.923, 9.616, -3.4], [-5.77, 5.77, -3.4], [1.923, 7.693, -2.04], [-1.923, 3.846, -2.04], [-1.923, 7.693, -2.04], [-5.77, 3.846, -2.04], [-5.77, 7.693, -2.04], [-3.846, 7.693, -0.68], [-7.693, 3.846, -0.68], [0.0, 3.846, -0.68], [0.0, 7.693, -0.68], [-3.846, 3.846, -0.68], [-3.846, 9.616, 0.68], [0.0, 1.923, 0.68], [0.0, 5.77, 0.68], [0.0, 9.616, 0.68], [-3.846, 5.77, 0.68], [-1.923, 5.77, 2.04], [-1.923, 9.616, 2.04], [-5.77, 5.77, 2.04], [1.923, 5.77, 2.04], [-1.923, 1.923, 2.04], [-1.923, 7.693, 3.4], [-5.77, 3.846, 3.4], [-5.77, 7.693, 3.4], [1.923, 7.693, 3.4], [-1.923, 3.846, 3.4], [0.0, 3.846, 4.76], [0.0, 7.693, 4.76], [-3.846, 3.846, 4.76], [-3.846, 7.693, 4.76], [-3.846, 11.539, 4.76], [0.031, 5.761, 6.08], [-0.026, 9.612, 6.126], [-3.894, 5.804, 6.146], [-3.895, 9.618, 6.141], [0.086, 1.906, 6.109], [-1.899, 5.827, 7.357], [-1.859, 1.873, 7.366], [-1.98, 9.619, 7.497], [1.873, 5.79, 7.546], [-5.774, 5.768, 7.64], [-2.023, 3.842, 8.573], [-1.745, 7.672, 8.804], [1.874, 7.764, 8.859], [-5.727, 3.781, 8.956], [1.688, 3.906, 8.978], [-0.315, 4.415, 9.916], [-3.712, 3.085, 10.021], [3.79, 7.628, 10.14], [0.022, 8.398, 10.19], [-3.006, 6.723, 10.268], [-4.626, 7.927, 10.889], [-4.15, 9.879, 11.565], [0.292, 1.501, 11.605], [-0.84, 3.297, 11.792], [-2.923, 3.673, 11.959], [-0.372, 7.681, 12.265], [-5.073, 6.88, 12.723], [1.501, 7.866, 13.392], [-0.049, 4.172, 13.591], [-5.518, 3.085, 13.617], [-1.923, 8.535, 13.954], [-4.106, 7.975, 14.208], [-3.501, 3.761, 14.505], [-0.085, 2.072, 14.683], [2.612, 6.167, 14.533], [-1.618, 5.148, 14.58], [-2.363, 1.669, 14.854], [-7.084, 3.708, 14.824], [-4.311, 4.593, 16.498], [1.246, 6.159, 16.398], [0.749, 2.89, 16.621], [-1.509, 8.686, 16.274], [-4.614, 6.926, 17.142], [0.786, 8.48, 16.862], [-2.511, 10.893, 16.988], [-0.808, 5.008, 16.99], [-4.959, 9.296, 17.605], [-2.799, 3.85, 17.641], [-2.272, 7.184, 17.444], [0.053, 1.307, 17.688], [-4.874, 5.998, 19.361], [0.666, 8.196, 19.124], [0.064, 4.799, 19.29], [-2.103, 10.203, 19.121], [-3.527, 4.037, 19.846], [2.008, 6.06, 19.763], [0.381, 1.952, 19.819], [-1.813, 7.881, 19.818], [-4.173, 7.486, 20.525], [-2.312, 2.009, 20.218], [-1.399, 5.505, 20.503], [-3.621, 10.969, 20.224], [-4.437, 4.125, 22.004], [1.454, 6.573, 22.094], [0.759, 2.67, 21.934], [-1.506, 8.687, 22.146], [-4.575, 6.569, 22.599], [1.337, 8.917, 22.408], [-2.747, 10.666, 22.422], [-0.598, 5.558, 22.663], [-4.716, 9.638, 23.267], [-3.067, 3.278, 23.32], [-2.276, 7.112, 23.225], [-0.041, 1.161, 23.026]]}}], "notes_on_the_results": {"notes": ["at electron barriers under 0.11 eV the Fermi level is inside r²SCAN's own conduction band, whose electrons may hold the barrier up", "in all of its cells the two crystals have mixed, so the interface isn't abrupt: the barrier there is that of the mixed layer found, and not of the contact's own crystal and face, and the interface energy includes the heat of that reaction, as far as this thin cell and short search let it go", "the search could add or remove atoms at the chemical potentials given, as if from a reservoir, and the interface energy includes what that gained; had the two crystals been their only source, with pure elements left over, the same cells would give −0.12 J/m², or less if those elements reacted in turn"]}, "run_times": ["structure search with the learned potential PET-MAD, 4 runs (121 to 182 atoms): 426 to 971 s each on 16 vCPUs (AMD EPYC, Intel Xeon).", "r²SCAN relaxation in our DFT code, 2 runs (155 to 182 atoms): 88 to 316 s each on 16 vCPUs (AMD EPYC).", "r²SCAN single point in our DFT code (182 atoms): 904 s on 16 vCPUs (AMD EPYC).", "r²SCAN single point in our DFT code (155 atoms): 197 s on 16 vCPUs (AMD EPYC)."]}